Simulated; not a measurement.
{"reaction": "CF3Cl → CF3 + Cl", "what": "Loss of Cl from chlorotrifluoromethane as a radical, in the gas", "about": "Each species is calculated as one uncharged molecule in vacuum, in its lowest form found, whatever its form in a real solid, liquid or vapour. Molecules are chosen to fill series, and some have never been made.", "series": ["Loss of Cl from MF3Cl as a radical, in the gas", "Loss of X from CF3X as a radical, in the gas", "Loss of Cl from CClZ3 as a radical, in the gas", "Loss of Cl from CClₙF₄₋ₙ as a radical, in the gas"], "method": {"program": "The DFT code, in Gaussian basis sets, with all electrons and scalar relativity (X2C).", "structures": "Shapes, conformers and spins were searched with the learned potential OrbMol-v2. The lowest few of each spin were then relaxed in PBE0-D3(BJ), which also gave the harmonic vibrations. That used x2c-TZVPPall on C and H, and the energies' basis on other atoms.", "energies": "Single points on those structures, each with a search for lower electronic states, in x2c-TZVPPall (quadruple zeta from K on) with added diffuse functions, and with no counterpoise correction. Open shells are unrestricted, and so is a singlet where that lowers it. Each species has the spin that is lowest in ωB97M-V, which is the main method. ωB97M(2) is a double hybrid.", "CCSD(T)": "On restricted Hartree–Fock orbitals, in x2c-TZVPPall, plus MP2's change on going to x2c-QZVPPall with added diffuse functions. Hf to Hg instead have cc-pwCVTZ-PP and cc-pwCVQZ-PP, with core potentials. The valence is correlated, with any shells just under it, and the rest is frozen. It isn't extrapolated to a complete basis.", "thermal_terms": "An ideal gas at 1 bar, of rigid rotors with PBE0-D3(BJ)'s unscaled harmonic vibrations. The entropy of modes under about 100 cm⁻¹ is damped by Grimme's formula. Only one conformer counts, so entropies and free energies of floppy molecules are rough. All the methods share these terms, and the spin–orbit shift.", "charges_and_bond_orders": "Intrinsic charges and spin populations come from the DFT code's own form of intrinsic atomic orbitals, and bond orders are Wiberg–Mayer indices in similar orbitals.", "spin_orbit_coupling": "Only degenerate radicals' first-order lowering is counted, from their PBE0 orbitals, or for a free atom from the DFT code's built-in PBE atom."}, "check_against_measurements": "On 36 measured main-group bond enthalpies (nearly all to H, halogens or alkyls, and none of them to Ga or In), ωB97M-V is off by a mean of 10 kJ/mol (3.1%), and passes the marks that were set beforehand. Its changes between like molecules are 18% off, and 40 of the 40 clear ones have the right sign. The other methods' mean errors are PBE0-D3(BJ) 4.7% on 39, r²SCAN-D4 5.4% on 39, ωB97M(2) 3.3%, CCSD(T) 3.3% on 38. Cases that the two ωB97M functionals were probably fitted to don't count for those.", "check_of_the_search": "Of 139 random reactions that were searched again, with 2.5 times the effort and other random starts, 0 of 263 species and 2 of 32 saddles came out over 4 kJ/mol lower. The largest fall in a barrier was 41 kJ/mol (13%). The reaction enthalpies moved by a mean of 0.1 kJ/mol (0.04%). That leaves out 1 whose repeat hadn't ended.", "products_less_reactants": {"enthalpy_at_298_K_kJ_per_mol": {"ωB97M-V": 369.1, "PBE0-D3(BJ)": 354.0, "r²SCAN-D4": 350.5, "ωB97M(2)": 362.8, "CCSD(T)": 356.9}, "agreement": "The 5 values agree on its sign. They span 19 kJ/mol, or 5% of ωB97M-V's.", "its_parts_kJ_per_mol": {"ωB97M-V electronic energy": 376.4, "spin–orbit shift": -3.7, "PBE0-D3(BJ) zero-point energy": -7.5, "heating to 298 K": 3.9}, "PBE0-D3(BJ)_entropy_at_298_K_J_per_mol_K": 144, "ωB97M-V_Gibbs_energy_at_1_bar_kJ_per_mol": {"298 K": 326, "500 K": 297, "700 K": 268}, "D3(BJ)_dispersion's_part_of_PBE0's_value_kJ_per_mol": 3.5}, "the_broken_bond_in_PBE0-D3(BJ)": {"ligand": "Cl", "distances_Å": {"C–Cl": 1.755}, "bond_order": 1.0, "relaxed_force_constant_N_per_m": 315, "ligand's_intrinsic_charge_e": -0.04, "ligand's_Bader_charge_e": -0.15, "electronic_energy_to_part_the_unrelaxed_fragments_kJ_per_mol": 367, "their_relaxation_afterwards_kJ_per_mol": {"the rest": -6, "the ligand": 0}}, "ceilings_on_the_rate": {"method": "A rough ceiling, as no path was searched: the equilibrium constant, times the rate at which the two products would rejoin if every collision of hard spheres 5 Å across did so, and at most kT/h. A barrier to rejoining, a change of spin or the need to line up makes the real rate lower, perhaps by powers of ten. It's the forward rate alone, in the high-pressure limit, so a small molecule at a reactor's pressure can be far slower, and a surface far faster. The rates aren't checked against measurements, and an error of 10 kJ/mol changes one 8-fold at 300 °C. The methods share their entropies, whose error can be tenfold too, and isn't in the spread.", "200 °C": {"log10_of_the_rate_per_s": {"ωB97M-V": -23.3, "PBE0-D3(BJ)": -21.6, "r²SCAN-D4": -21.2, "ωB97M(2)": -22.6, "CCSD(T)": -22.0}, "spread_across_methods_in_powers_of_ten": 2.1, "in_ωB97M-V": {"set_by": "the products' parting", "ΔH_kJ_per_mol": 370, "log10_of_the_prefactor_of_exp(−ΔH/RT)_per_s": 17.5}}, "300 °C": {"log10_of_the_rate_per_s": {"ωB97M-V": -16.2, "PBE0-D3(BJ)": -14.9, "r²SCAN-D4": -14.5, "ωB97M(2)": -15.7, "CCSD(T)": -15.1}, "spread_across_methods_in_powers_of_ten": 1.7, "in_ωB97M-V": {"set_by": "the products' parting", "ΔH_kJ_per_mol": 370, "log10_of_the_prefactor_of_exp(−ΔH/RT)_per_s": 17.5}}, "400 °C": {"log10_of_the_rate_per_s": {"ωB97M-V": -11.3, "PBE0-D3(BJ)": -10.1, "r²SCAN-D4": -9.8, "ωB97M(2)": -10.8, "CCSD(T)": -10.3}, "spread_across_methods_in_powers_of_ten": 1.4, "in_ωB97M-V": {"set_by": "the products' parting", "ΔH_kJ_per_mol": 370, "log10_of_the_prefactor_of_exp(−ΔH/RT)_per_s": 17.4}}}, "species": [{"species": "CF3Cl", "name": "chlorotrifluoromethane", "formula": "CClF3", "spin": "singlet", "starts_relaxed": {"by the learned potential": 16, "by DFT, until clearly higher": 3}, "in_PBE0-D3(BJ)": {"bonds_to_the_centre": [{"ligand": "F", "count": 3, "distances_Å": {"C–F": 1.322}, "bond_order": 0.92, "relaxed_force_constant_N_per_m": 582, "ligand's_intrinsic_charge_e": -0.28}, {"ligand": "Cl", "count": 1, "distances_Å": {"C–Cl": 1.755}, "bond_order": 1.0, "relaxed_force_constant_N_per_m": 315, "ligand's_intrinsic_charge_e": -0.04}], "angles_degrees": {"Cl–C–F": [110], "F–C–F": [109]}, "centre's_charge_e": {"intrinsic": 0.87, "Bader": 2.08}, "dipole_moment_D": 0.37, "highest_filled_level_eV": -10.08, "orbital_gap_eV": 9.79, "zero_point_energy_kJ_per_mol": 39.8, "entropy_at_298_K_J_per_mol_K": 285, "strongest_harmonic_infrared_bands_[cm⁻¹,km/mol]": [[564, 3], [793, 40], [1107, 475], [1232, 575]], "atoms_Å": "C 0.000 0.000 0.000; F -0.653 -1.146 -0.093; F -0.870 0.992 -0.088; F 0.590 0.057 1.182; Cl 1.194 0.125 -1.281"}}, {"species": "CF3", "name": "trifluoromethyl radical", "formula": "CF3", "spin": "doublet", "⟨S²⟩_in_ωB97M-V": 0.752, "starts_relaxed": {"by the learned potential": 16, "by DFT, until clearly higher": 3}, "in_PBE0-D3(BJ)": {"bonds_to_the_centre": [{"ligand": "F", "count": 3, "distances_Å": {"C–F": 1.313}, "bond_order": 1.0, "relaxed_force_constant_N_per_m": 632, "ligand's_intrinsic_charge_e": -0.26}], "angles_degrees": {"F–C–F": [111]}, "centre's_charge_e": {"intrinsic": 0.79, "Bader": 1.95}, "centre's_intrinsic_spin_population": 0.78, "dipole_moment_D": 0.27, "highest_filled_level_eV": -7.96, "orbital_gap_eV": 5.58, "zero_point_energy_kJ_per_mol": 32.3, "entropy_at_298_K_J_per_mol_K": 264, "strongest_harmonic_infrared_bands_[cm⁻¹,km/mol]": [[512, 3], [709, 12], [1103, 36], [1281, 717]], "atoms_Å": "C 0.000 0.000 0.000; F -0.898 0.553 0.782; F -0.102 0.441 -1.233; F 1.214 0.169 0.471"}}, {"species": "Cl", "name": "chlorine atom", "formula": "Cl", "smiles": "[Cl]", "spin": "doublet", "⟨S²⟩_in_ωB97M-V": 0.752}], "run_times": ["search over shapes, conformers and spins, with the learned potential OrbMol-v2, 2 runs (4 to 5 atoms): 9 to 20 s each on 4 vCPUs (AMD EPYC).", "PBE0-D3(BJ) relaxations and vibrations, in the DFT code, 3 runs (1 to 5 atoms): 5 to 42 s each on 4 vCPUs (AMD EPYC, Intel Xeon).", "single points in four functionals, with PBE0's charges and bond orders, in the DFT code, 3 runs (1 to 5 atoms): 7 to 16 s each on 4 vCPUs (AMD EPYC, Intel Xeon).", "CCSD(T) in a triple-zeta basis, and MP2 in a quadruple-zeta one, in the DFT code (5 atoms): 9 s on 8 vCPUs (AMD EPYC).", "CCSD(T) in a triple-zeta basis, and MP2 in a quadruple-zeta one, in the DFT code, 2 runs (1 to 4 atoms): 4 to 14 s each on 4 vCPUs (AMD EPYC).", "PBE0-D3(BJ) single points of the two unrelaxed fragments, in the DFT code (4 atoms): 3 s on 4 vCPUs (AMD EPYC)."]}